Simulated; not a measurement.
{"formula": "BP", "space_group": "F-43m", "property": "relaxed structure and ground state", "method": {"name": "revPBE", "program": "dft", "in_general": "The crystal is relaxed with density functional theory in a plane-wave PAW code, using revPBE, a GGA functional, with spin. DFT starts from a learned potential's guess (PET-MAD or PET-OMat) where that lies near the starting structure, and from the starting structure too where the guess goes far. A few collinear magnetic orders are tried wherever a moment survives, and the relaxation keeps the starting symmetry unless such an order lowers it. All this is at 0 K, for perfectly ordered crystals, without zero-point energy, spin–orbit coupling, a Hubbard U or long-range dispersion forces."}, "structure": {"cell": {"a": 4.569}, "sites": [["B", "4a", 0, 0, 0], ["P", "4c", 0.25, 0.25, 0.25]], "relaxed_in": "revPBE", "starting_structure": "a measured one from the Crystallography Open Database", "before_relaxation": {"space_group": "F-43m", "cell": {"a": 4.55}, "sites": [["B", "4a", 0, 0, 0], ["P", "4c", 0.25, 0.25, 0.25]]}}, "values": {"volume_Å3_per_atom": 11.92, "density_g_per_cm3": 2.91, "formation_energy_eV_per_atom": -0.407, "band_gap_eV": 1.28, "least_direct_gap_eV": 3.37, "magnetic_order": "none"}, "measured": ["Measured at an unlisted temperature: a = 4.538 Å (Wyckoff, Crystal Structures, volume 1, 1963; COD 9008835). The relaxed volume is 2.1% larger.", "The calculation began from the structure of COD 1541726 (Nature (London) 179, 1075, 1957)."], "notes_on_the_results": {"notes": ["Relaxed BP: space group F-43m, 2 atoms in the primitive cell, 11.92 Å³ per atom, 2.91 g/cm³", "Neighbours: B has 4 P at 1.98 Å. P has 4 B at 1.98 Å.", "Formation energy: −0.407 eV per atom, from α-rhombohedral B (space group R-3m) and black P (space group Cmce; measured enthalpies start from red P or else from white P, which lies higher).", "Magnetism: no moments survive from a start with parallel spins.", "Band gap (revPBE): 1.28 eV, indirect, from Γ to a point near k = (0.82, 0, 0). The least direct gap is 3.37 eV, at Γ. Here k is in the reciprocal axes of the conventional cell."]}, "run_times": {"this_calculation": ["revPBE single point, 2 runs (2 atoms): 1 s (7×7×7 k-mesh, spin-polarised) and 1 s (12×12×12 k-mesh) on 4 vCPUs (Intel Xeon).", "revPBE relaxation (2 atoms, 7×7×7 k-mesh, 5 steps): 2 s on 4 vCPUs (Intel Xeon).", "revPBE single point with band energies, 3 runs (2 atoms, 7×7×7 k-mesh): from 1 s (bands at 97 k-points) to 1 s (bands at 6 k-points) on 4 vCPUs (Intel Xeon), summing to 3 s.", "Together these used 28 vCPU-seconds."]}}